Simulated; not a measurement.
{"series": "ZrI* → Zr* + I*, on the clean faces of conductors", "what_changes": "the face", "about": "These values are gathered from the members' own records, and the series may have further members that aren't given here. A pair of members is compared in the methods that have both. The methods disagree on it if two put it in opposite orders, each by more than any stated margin, and it's otherwise too close to tell if one is within that margin. Signs are counted likewise. A percentage is null where the mean size is within the margin. Agreement between methods doesn't show that they're right.", "quantities": [{"quantity": "the reaction's energy, in eV", "methods_and_checks": ["Plane-wave PAW DFT. rev-vdW-DF2 made the structures and vibrations, from starts that learned potentials proposed, and r²SCAN+rVV10, optB88-vdW and RPBE are single points on those structures. optB88-vdW is close kin to rev-vdW-DF2, so their agreement shows little, and RPBE has no dispersion, so it binds large fragments too weakly. A star marks what is adsorbed. Each fragment is alone in its cell on a clean face, where a film that grows is crowded and rough. Energies are electronic, with no zero-point energy unless they say so. Against 9 binding energies of H, O and small molecules on Ru, Rh and Ir, derived from measurements, the mean absolute error was 0.33 eV (29% of the mean size) in rev-vdW-DF2, 0.49 (43%) in r²SCAN+rVV10, 0.33 (29%) in optB88-vdW and 0.29 (25%) in RPBE. In rev-vdW-DF2, all of them were too strong. RPBE's error is mostly that of NH₃ and two alkanes, which it binds too weakly or not at all. In rev-vdW-DF2, 7 differences between them of over 0.2 eV (0.61 on average) were 25% off, and 100% had the right sign. So rev-vdW-DF2 missed our pass mark (0.2 eV and 25%, with differences under 50% off and 85% right in sign). Trends between faces are barely tested. No measured case had a halogen, a precursor or a large ligand, or was on Mo or a compound. In all 26 whole reactions that were checked against tabulated enthalpies (of metal halides, carbonyls and RuO₄), all four methods put the way from the gaseous precursor to the film too far uphill, by a mean 1.6 to 1.9 eV a molecule (47% to 57% of the mean size). Their spread doesn't show this error, and how it's shared among the steps is unknown."], "members": [{"member": "D0₂₃-ZrAl₃(110)", "rev-vdW-DF2": 0.62, "r²SCAN+rVV10": 0.64, "optB88-vdW": 0.66, "RPBE": 0.69}, {"member": "ZrSi₂(021)", "rev-vdW-DF2": 0.43, "r²SCAN+rVV10": 0.44, "optB88-vdW": 0.52, "RPBE": 0.68}], "agreement": {"margin": 0.05, "all methods but RPBE": {"on_each_member's_sign": {"agree": 2, "disagree": 0}, "on_each_pair's_order": {"agree": 1, "disagree": 0}}, "all methods": {"on_each_member's_sign": {"agree": 2, "disagree": 0}, "on_each_pair's_order": {"agree": 0, "disagree": 0, "too_close_to_tell": 1}}, "r²SCAN+rVV10 against rev-vdW-DF2": {"on_each_member's_sign": {"agree": 2, "disagree": 0}, "on_each_pair's_order": {"agree": 1, "disagree": 0}, "mean_difference": 0.015, "mean_absolute_difference_as_percent_of_the_mean_size": 2.9, "mean_absolute_difference_in_changes_between_members_as_percent_of_their_mean_size": 5.3}, "optB88-vdW against rev-vdW-DF2": {"on_each_member's_sign": {"agree": 2, "disagree": 0}, "on_each_pair's_order": {"agree": 1, "disagree": 0}, "mean_difference": 0.065, "mean_absolute_difference_as_percent_of_the_mean_size": 12.4, "mean_absolute_difference_in_changes_between_members_as_percent_of_their_mean_size": 26.3}, "RPBE against rev-vdW-DF2": {"on_each_member's_sign": {"agree": 2, "disagree": 0}, "on_each_pair's_order": {"agree": 0, "disagree": 0, "too_close_to_tell": 1}, "mean_difference": 0.16, "mean_absolute_difference_as_percent_of_the_mean_size": 30.5, "mean_absolute_difference_in_changes_between_members_as_percent_of_their_mean_size": 94.7}}}, {"quantity": "the barrier, as the rise from the reactants to the highest of them, the top and the products, in eV", "methods_and_checks": ["Plane-wave PAW DFT. rev-vdW-DF2 made the structures and vibrations, from starts that learned potentials proposed, and r²SCAN+rVV10, optB88-vdW and RPBE are single points on those structures. optB88-vdW is close kin to rev-vdW-DF2, so their agreement shows little, and RPBE has no dispersion, so it binds large fragments too weakly. A star marks what is adsorbed. Each fragment is alone in its cell on a clean face, where a film that grows is crowded and rough. Energies are electronic, with no zero-point energy unless they say so. Against 15 barriers of small molecules on Ru, Rh, Ir and NiAl, derived from measurements (three are those of functionals that match molecular beams, one of them RPBE), the mean absolute error was 0.41 eV (46% of the mean size) in rev-vdW-DF2, 0.50 (55%) in r²SCAN+rVV10, 0.35 (39%) in optB88-vdW and 0.16 (18%) in RPBE. On average rev-vdW-DF2 put the 7 from the gas 0.56 eV (77%) too low, the 5 splittings on the surface 0.29 eV (31%) too low and the 3 recombinations 0.28 eV (22%) too high. In rev-vdW-DF2, 29 differences between them of over 0.2 eV (0.87 on average) were 58% off, and 86% had the right sign. So rev-vdW-DF2 missed our pass mark (0.2 eV and 25%, with differences under 50% off and 85% right in sign). RPBE met it. Trends between faces are barely tested. No measured case had a halogen, a precursor or a large ligand, or was on Mo or a silicide. In all 26 whole reactions that were checked against tabulated enthalpies (of metal halides, carbonyls and RuO₄), all four methods put the way from the gaseous precursor to the film too far uphill, by a mean 1.6 to 1.9 eV a molecule (47% to 57% of the mean size). Their spread doesn't show this error, and how it's shared among the steps is unknown."], "members": [{"member": "D0₂₃-ZrAl₃(110)", "rev-vdW-DF2": 0.96, "r²SCAN+rVV10": 1.03, "optB88-vdW": 0.97, "RPBE": 1.0}, {"member": "ZrSi₂(021)", "note": "The Zr–I distance is already 3.90 Å in the minimum before this saddle, which is past what counts as a bond.", "rev-vdW-DF2": 1.06, "r²SCAN+rVV10": 1.22, "optB88-vdW": 1.14, "RPBE": 1.35}], "agreement": {"margin": 0.05, "all methods but RPBE": {"on_each_member's_sign": {"agree": 2, "disagree": 0}, "on_each_pair's_order": {"agree": 1, "disagree": 0}}, "all methods": {"on_each_member's_sign": {"agree": 2, "disagree": 0}, "on_each_pair's_order": {"agree": 1, "disagree": 0}}, "r²SCAN+rVV10 against rev-vdW-DF2": {"on_each_member's_sign": {"agree": 2, "disagree": 0}, "on_each_pair's_order": {"agree": 1, "disagree": 0}, "mean_difference": 0.115, "mean_absolute_difference_as_percent_of_the_mean_size": 11.4, "mean_absolute_difference_in_changes_between_members_as_percent_of_their_mean_size": 90.0}, "optB88-vdW against rev-vdW-DF2": {"on_each_member's_sign": {"agree": 2, "disagree": 0}, "on_each_pair's_order": {"agree": 1, "disagree": 0}, "mean_difference": 0.045, "mean_absolute_difference_as_percent_of_the_mean_size": 4.5, "mean_absolute_difference_in_changes_between_members_as_percent_of_their_mean_size": 70.0}, "RPBE against rev-vdW-DF2": {"on_each_member's_sign": {"agree": 2, "disagree": 0}, "on_each_pair's_order": {"agree": 1, "disagree": 0}, "mean_difference": 0.165, "mean_absolute_difference_as_percent_of_the_mean_size": 16.3, "mean_absolute_difference_in_changes_between_members_as_percent_of_their_mean_size": 250.0}}}]}